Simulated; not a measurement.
{"formula": "WAlSi", "space_group": "I4mm", "property": "orbital make-up of the electronic states", "method": {"name": "r²SCAN, with Löwdin's projections of the states", "program": "our DFT code", "known_error": "In our tests on 61 crystals, our DFT code and VASP agreed within 0.05 eV on a centre and 1 point on a share nine times in ten, but another choice of orbitals often changes a share by 10 to 60% of itself, and typically moves a centre by 0.1 eV, or by 0.3 for an early metal's d and 0.7 for a metal's p."}, "notes": ["Our DFT code projects the states on free atoms' orbitals, made orthogonal by Löwdin's method, and our own script averages over energy, so counts and shares are approximate.", "A shell's centre is the mean energy of the middle 80% of its filled states, over all its element's atoms, and its marks are the means around their 10% and 90% points. Its count includes its share of the bonds, so a formally empty shell has one too.", "Energies are from the Fermi level, and states are counted down to −17 eV. A shell may have gaps between its marks, so its centre is a mean and needn't be a level. Weight in a distant band can pull a mark far out, and the centre too.", "Densities of states are of both spins, and are converged to about 5%, except beside narrow peaks and in dips. Those at the Fermi level are averaged over about 0.1 eV, so beside a steep edge they take in its tail.", "The rest of the states lies in shells that aren't named, such as most elements' outer s, or in no orbital, as between the atoms. Most metals' empty p shells aren't projected on, so their neighbours' counts and shares take in part of that weight.", "These states are calculated without spin–orbit coupling, which would split W 5d."], "structure": {"cell": {"a": 3.208, "c": 8.316}, "sites": [["W", "2a", 0, 0, 0], ["Al", "2a", 0, 0, 0.3234], ["Si", "2a", 0, 0, 0.6535]], "relaxed_in": "r²SCAN", "starting_structure": "a calculated one from the Alexandria database"}, "values": {"filled_shells": {"W 5d": {"electrons_per_atom": 5.3, "centre_eV": -2.29, "lower_mark_eV": -6.1, "upper_mark_eV": -0.6}, "Al 3p": {"electrons_per_atom": 2.1, "centre_eV": -4.05, "lower_mark_eV": -9.7, "upper_mark_eV": -0.7}, "Si 3p": {"electrons_per_atom": 2.8, "centre_eV": -3.79, "lower_mark_eV": -7.6, "upper_mark_eV": -0.9}}, "states_at_the_fermi_level_per_eV_per_atom": 0.47, "mean_states_per_eV_per_atom_in_ranges_from_the_fermi_level": {"−1.5 to 0 eV": 0.8, "−0.3 to 0 eV": 0.45, "0 to 0.3 eV": 0.42, "0 to 1.5 eV": 0.22}, "shares_at_the_fermi_level_percent": {"W 5d": 69, "Al 3p": 13, "Si 3p": 11, "the rest": 7}, "states_at_the_fermi_level_per_eV_per_atom_of_its_element": {"W 5d": 0.99, "Al 3p": 0.19, "Si 3p": 0.15}}, "ground_state": {"method": "r²SCAN", "program": "our DFT code", "energy_above_hull_meV_per_atom": 68, "magnetic_order": "none"}, "notes_on_the_results": {"notes": ["Within 1.5 eV of the Fermi level the density of states, per eV and atom and averaged over about 0.1 eV, is highest (1.46) at −1.25 eV. It stays above half of that from −1.93 to −0.73 eV, which reaches beyond those 1.5 eV. Within 1.5 eV of the Fermi level it is lowest (0.041) at +1.35 eV.", "The remaining notes are on the crystal's structure and ground state.", "The crystal lies 68 meV per atom above another structure of this formula, one built by analogy with a form of MoAlGe, in space group P3_212."]}, "run_times": {"this_property": ["Our DFT code, r²SCAN single point with density of states (3 atoms, 12×12×12 k-mesh, 22×22×22 k-mesh for the density of states): 26 s on 4 vCPUs (Intel Xeon)."]}}